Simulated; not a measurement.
{"formula": "RbTlB2Cl8", "space_group": "P-3", "property": "refractive index and optical absorption", "method": {"name": "r²SCAN+rVV10 by independent particles, moved to HSE06's gap, without excitons, local fields, phonons or spin–orbit coupling", "program": "dft", "known_error": "In our tests on 54 crystals with direct gaps over 1.2 eV, it missed the refractive index measured below the gap by 3% on average, while Abbe numbers were about a quarter too high, and absorption near the edge was often only half the measured."}, "notes": ["The onsets share the error of HSE06's gap. In our tests on ten halides of Tl or Pb, HSE06 without spin–orbit coupling missed the measured gap by 0.3 eV on average, either way.", "In our tests on five halides of Tl or Pb, HSE06's gap with the coupling was 0.4 to 1.0 eV narrower than the measured one.", "The remaining notes are on the crystal's structure and ground state.", "Without spin–orbit coupling, the gap in r²SCAN+rVV10 of a halide of Tl or Pb is typically about 10% too narrow.", "With spin–orbit coupling a gap in r²SCAN+rVV10 is usually too narrow, so it needn't be nearer the real one than the gap without."], "caution": "Some of these results are doubtful; see the notes after them.", "structure": {"cell": {"a": 6.048, "c": 10.085}, "sites": [["Rb", "1a", 0, 0, 0], ["Tl", "1b", 0, 0, 0.5], ["B", "2d", "1/3", "2/3", 0.2912], ["Cl", "2d", "1/3", "2/3", 0.4744], ["Cl", "6g", 0.0298, 0.3905, 0.2307]], "relaxed_in": "r²SCAN+rVV10", "starting_structure": "a calculated one from the Alexandria database"}, "values": {"refractive_index_at_long_wavelengths": 1.72, "electronic_permittivity": 2.96, "refractive_index_at_589_nm": 1.74, "refractive_index_at_589_nm_by_polarisation": {"across c": 1.75, "along c": 1.74}, "birefringence_at_long_wavelengths": 0.008, "birefringence_at_589_nm": 0.009, "abbe_number": 42, "onset_of_direct_absorption_at_1_per_μm_eV": 6.45, "onset_above_band_gap_eV": 0.21, "onset_of_direct_absorption_at_10_per_μm_eV": 6.53, "direct_absorption_at_589_nm_per_μm": 0, "efficiency_of_an_ideal_solar_cell_0.5_μm_thick_by_direct_absorption_percent": 0.0}, "ground_state": {"method": "r²SCAN+rVV10", "program": "dft", "energy_above_hull_meV_per_atom": 24, "magnetic_order": "none"}, "notes_on_the_results": {"notes": ["Every transition is moved up by 0.86 eV, which makes the least direct gap 6.43 eV, as in HSE06. The band gap in HSE06 is 6.24 eV, and without phonons nothing is absorbed between the two.", "The transition across r²SCAN+rVV10's least direct gap, at A, is allowed: its Kane energy 2|p|²/m is 1.84 eV, as a mean over polarisations (2.8 across c and 0.00 along c). That is summed over the 2 transitions within about 0.03 eV of the lowest.", "The polarisations' onsets lie close together: their spread, from where one reaches 1 per μm to where all do, is 0.07 eV.", "Up to 13 eV, the mean ε₂, smoothed by 0.1 eV, has peaks of 3.6 at 7.5 eV, 4.1 at 9.8 eV and 4.9 at 12.4 eV.", "Spin–orbit coupling, which is left out, narrows the least direct gap by 0.62 eV, and may move the onsets by as much."]}, "run_times": {"this_property": ["HSE06 single point with band energies (12 atoms, 18 k-points, bands at 4 k-points): 14 s on 16 vCPUs (AMD EPYC).", "r²SCAN+rVV10 single point with independent-particle optics (12 atoms, 75 k-points, 105 bands, k·p interpolation between the k-points): 52 s on 4 vCPUs (Intel Xeon).", "r²SCAN+rVV10 single point with independent-particle optics (12 atoms, 75 k-points, 1 k-point for the optics, 37 empty bands): 28 s on 4 vCPUs (Intel Xeon).", "Together these used 9.1 vCPU-minutes."]}}